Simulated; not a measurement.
{"formula": "La5SbP4", "space_group": "C2/m", "property": "relaxed structure and formation energy", "method": {"name": "r²SCAN+rVV10", "program": "dft"}, "notes": ["A learned potential took the relaxation's first steps, and DFT finished it. No distortion of lower symmetry was looked for, except any that an order of spins or orbitals brings, so the crystal may be unstable against one.", "The values with spin–orbit coupling rest on a further run, with no atom moved. All the others leave it out.", "The hull is built from a list of measured and predicted phases of these elements, in the same method. Most of those were relaxed by a learned potential and then loosely by DFT, which in a few left the potential's cell as it was.", "The states at the Fermi level are averaged over about 0.1 eV.", "A label such as La1 counts that element's sites, in the structure's order.", "Our list of phases has no other structure of this formula, so none was compared."], "values": {"formation_energy_eV_per_atom": -1.732, "energy_above_hull_meV_per_atom": 27, "cohesive_energy_eV_per_atom": 5.54, "band_gap_eV": 0.0, "states_at_fermi_level_per_eV_per_atom": 0.05, "unenhanced_sommerfeld_coefficient_mJ_per_K2_per_mol_of_atoms": 0.12, "density_g_per_cm3": 5.38, "volume_Å3_per_atom": 29.02, "magnetic_order": "none", "formation_energy_with_spin_orbit_eV_per_atom": -1.735, "band_gap_with_spin_orbit_eV": 0.0, "states_at_fermi_level_with_spin_orbit_per_eV_per_atom": 0.06, "dimensions_of_bonding": 3, "is_polar": false, "nearest_neighbours_Å": {"La–P": 2.99, "La–Sb": 3.17}, "neighbours": {"La1": "6 P (4 at 3.05 and 2 at 3.06 Å) [LaP₆ octahedron]", "La2": "5 P (1 at 2.99, 2 at 3.06 and 2 at 3.07 Å) and 1 Sb at 3.17 Å", "La3": "4 P (2 at 2.99, 1 at 3.06 and 1 at 3.11 Å) and 2 Sb at 3.19 Å [LaP₄, with angles of 91, 93 and 173°]", "Sb": "6 La (2 at 3.17 and 4 at 3.19 Å) [octahedron, angles 86 to 94°]", "P1": "6 La (2 at 2.99, 3 at 3.06 and 1 at 3.11 Å)", "P2": "6 La at 2.99 to 3.07 Å"}, "lowest_mixture_of_other_formulas": [{"formula": "LaP", "space_group": "Fm-3m", "share_of_atoms": 0.8, "formation_energy_eV_per_atom": -1.819, "structure_is_from": "the Materials Project"}, {"formula": "LaSb", "space_group": "Fm-3m", "share_of_atoms": 0.2, "formation_energy_eV_per_atom": -1.52, "structure_is_from": "the Materials Project"}], "energy_above_that_mixture_meV_per_atom": 27}, "structure": {"cell": {"a": 14.417, "b": 4.336, "c": 10.672, "beta": 119.55}, "sites": [["La", "2a", 0, 0, 0], ["La", "4i", 0.2046, 0, 0.8108], ["La", "4i", 0.3928, 0, 0.6084], ["Sb", "2c", 0, 0, 0.5], ["P", "4i", 0.2013, 0, 0.2953], ["P", "4i", 0.4018, 0, 0.0997]], "relaxed_in": "r²SCAN+rVV10", "before_relaxation": {"source": "a calculated one from the Alexandria database", "space_group": "C2/m", "cell": {"a": 14.419, "b": 4.333, "c": 10.688, "beta": 119.58}, "sites": [["La", "2a", 0, 0, 0], ["La", "4i", 0.205, 0, 0.8117], ["La", "4i", 0.3923, 0, 0.6091], ["Sb", "2c", 0, 0, 0.5], ["P", "4i", 0.2014, 0, 0.2952], ["P", "4i", 0.4019, 0, 0.0998]]}}, "notes_on_the_results": {"notes": ["Through its 6 P, La1 shares edges with 12 La, and corners with 6 La (La–P–La 175 to 178°). Through its 5 P, La2 shares edges with 8 La, and corners with 9 La (La–P–La 94 to 179°). Through its 4 P, La3 shares edges with 5 La, and corners with 10 La (La–P–La 93 to 179°). That count leaves out Sb.", "The formation energy is relative to double hcp La, rhombohedral Sb and black P (measured enthalpies usually start from red P or else from white P, which lies higher).", "No lower state came from starting with parallel spins.", "It has no gap, as the valence and conduction bands overlap, by at least 0.21 eV.", "With spin–orbit coupling it has no gap, as the valence and conduction bands overlap by at least 0.27 eV. Without it there is none, as they overlap by at least 0.21 eV. The two overlaps come from different k-points, so a change in them needn't all be the coupling's."], "on_the_method": {"known_error": "On compounds with a large volume per atom in our tests, it missed measured formation enthalpies by 0.06 eV per atom and volumes by 1.7% on average. Its competing phases and elements may have used any of our builds. Put on one zero, their energies agreed within 0.13 meV per atom in nine of ten, but about one magnetic run in fifty ended in another state."}}, "run_times": {"relaxation_and_ground_state": ["The learned potential PET-MAD, first guess at the structure, which DFT may not use (10 atoms): 10 s on 4 vCPUs (AMD EPYC).", "r²SCAN+rVV10 single point, 2 runs (10 atoms): 13 s (108 k-points, light settings) and 14 s (36 k-points, spin-polarised) on 4 vCPUs (AMD EPYC).", "r²SCAN+rVV10 single point, 3 runs (10 atoms): from 9 s (108 k-points, spin-polarised, light settings) to 14 s (300 k-points) on 16 vCPUs (AMD EPYC), summing to 33 s.", "r²SCAN+rVV10 relaxation (10 atoms, 144 k-points, 5 steps): 14 s on 16 vCPUs (AMD EPYC).", "r²SCAN+rVV10 single point with band energies, 3 runs (10 atoms, 144 k-points): from 8 s (bands at 27 k-points) to 17 s (bands at 232 k-points) on 16 vCPUs (AMD EPYC), summing to 34 s.", "r²SCAN+rVV10 single point with density of states (10 atoms, 81 k-points, 648-point k-mesh for the density of states): 12 s on 16 vCPUs (AMD EPYC).", "r²SCAN+rVV10+SOC single point with density of states (10 atoms, 81 k-points, 648-point k-mesh for the density of states): 46 s on 16 vCPUs (AMD EPYC).", "r²SCAN+rVV10+SOC single point with band energies (10 atoms, 81 k-points, bands at 11 k-points): 17 s on 16 vCPUs (AMD EPYC).", "Together these used 44 vCPU-minutes."]}}